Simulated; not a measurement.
{"formula": "ZrTaFe", "space_group": "Amm2", "property": "orbital make-up of the electronic states", "method": {"name": "r²SCAN, with Löwdin's projections of the states", "program": "our DFT code", "known_error": "In our tests on 61 crystals, our DFT code and VASP agreed within 0.05 eV on a centre and 1 point on a share nine times in ten, but another choice of orbitals often changes a share by 10 to 60% of itself, and typically moves a centre by 0.1 eV, or by 0.3 for an early metal's d and 0.7 for a metal's p."}, "notes": ["Our DFT code projects the states on free atoms' orbitals, made orthogonal by Löwdin's method, and our own script averages over energy, so counts and shares are approximate.", "A shell's centre is the mean energy of the middle 80% of its filled states, over all its element's atoms, and its marks are the means around their 10% and 90% points. Its count includes its share of the bonds, so a formally empty shell has one too.", "Energies are from the Fermi level, and states are counted down to −12 eV, or −17 for Zr 4d and Ta 5d. A shell may have gaps between its marks, so its centre is a mean and needn't be a level. Weight in a distant band can pull a mark far out, and the centre too.", "Densities of states are of both spins, and are converged to about 5%, except beside narrow peaks and in dips. Those at the Fermi level are averaged over about 0.1 eV, so beside a steep edge they take in its tail.", "The rest of the states lies in shells that aren't named, such as most elements' outer s, or in no orbital, as between the atoms. Most metals' empty p shells aren't projected on, so their neighbours' counts and shares take in part of that weight.", "These states are calculated without spin–orbit coupling, which would split Ta 5d.", "The remaining notes are on the crystal's structure and ground state.", "r²SCAN puts the magnetic metals Cr, Fe and Co too low in energy beside many of their compounds, so one that has been made can seem unstable, most of all where that element is among its competing phases.", "r²SCAN can give a metal moments that are too large, or that the real one lacks, and can choose the wrong order."], "caution": "The crystal's structure or ground state is in some doubt; see the notes after the results.", "values": {"filled_shells": {"Zr 4d": {"electrons_per_atom": 3.1, "centre_eV": -1.72, "lower_mark_eV": -3.8, "upper_mark_eV": -0.4}, "Ta 5d": {"electrons_per_atom": 4.1, "centre_eV": -1.94, "lower_mark_eV": -3.8, "upper_mark_eV": -0.5}, "Fe 3d": {"electrons_per_atom": 6.7, "centre_eV": -2.31, "lower_mark_eV": -3.8, "upper_mark_eV": -0.7}}, "states_at_the_fermi_level_per_eV_per_atom": 0.71, "mean_states_per_eV_per_atom_in_ranges_from_the_fermi_level": {"−1.5 to 0 eV": 1.32, "−0.3 to 0 eV": 0.85, "0 to 0.3 eV": 0.73, "0 to 1.5 eV": 0.94}, "shares_at_the_fermi_level_percent": {"Zr 4d": 30, "Ta 5d": 30, "Fe 3d": 25, "the rest": 15}, "states_at_the_fermi_level_per_eV_per_atom_of_its_element": {"Zr 4d": 0.64, "Ta 5d": 0.63, "Fe 3d": 0.54}}, "structure": {"cell": {"a": 8.648, "b": 5.404, "c": 8.97}, "sites": [["Zr", "4c", 0.1978, 0, 0], ["Zr", "4c", 0.3224, 0, 0.3294], ["Ta", "4c", 0.2618, 0, 0.6588], ["Ta", "4d", 0, 0.2443, 0.2615], ["Fe", "2a", 0, 0, 0.5068], ["Fe", "2b", 0.5, 0, 0.8378], ["Fe", "4e", 0.5, 0.2378, 0.0772]], "relaxed_in": "r²SCAN", "starting_structure": "a guess, made by putting other elements into another crystal's structure, and relaxing or resizing it with learned potentials"}, "ground_state": {"method": "r²SCAN", "program": "our DFT code", "energy_above_hull_meV_per_atom": 67, "magnetic_order": "antiferromagnetic"}, "notes_on_the_results": {"notes": ["Within 1.5 eV of the Fermi level the density of states, per eV and atom and averaged over about 0.1 eV, is highest (1.72) at −0.95 eV. Within 1.5 eV of the Fermi level it is lowest (0.71) at the Fermi level.", "The remaining notes are on the crystal's structure and ground state.", "Another structure of this formula, one from OQMD in space group Imma, lies 23 meV per atom below the crystal."]}, "run_times": {"this_property": ["Our DFT code, r²SCAN single point with density of states (24 atoms, 192 k-points, 784-point k-mesh for the density of states, spin-polarised): 29 min on 16 vCPUs (Intel Xeon)."]}}